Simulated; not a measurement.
{"subject": "2H-MoSe₂ with Nb on 3.12% of the Mo sites (5.0×10²⁰ cm⁻³)", "series": ["Dopants on 3.12% of the Mo sites of 2H-MoSe₂ (5.0×10²⁰ cm⁻³)", "Nb on Mo in 2H-MoSe₂"], "host": {"name": "2H-MoSe₂", "space_group": "P6_3/mmc", "conventional_vectors_ang": {"a": [3.305, 0.0, 0.0], "b": [-1.653, 2.863, 0.0], "c": [0.0, 0.0, 13.093]}, "about": "Its lattice was relaxed beforehand in our DFT code, with r²SCAN+rVV10. It's the bulk layered crystal, and not a monolayer. Where the cell has several layers, only one holds a dopant.", "conduction_edge_at": "0.54 of the way from Γ to K", "valence_edge_at": "Γ"}, "cell": {"about": "One neutral dopant in a periodic cell with the undoped lattice, so the dopants form an ordered array, all of them substitutional, with no pairs, clusters or compensating defects. It doesn't show whether so much can be dissolved, or how much of it would be active in a real sample. In particular, one neutral dopant can't form a negative DX centre by taking another's electron.", "formula": "Mo31Se64Nb", "nearest_dopants_apart_ang": 13.1, "vectors_ang": [[0.0, 0.0, -13.093], [6.611, -11.45, 0.0], [-13.221, 0.0, 0.0]]}, "structure": {"method": "r²SCAN+rVV10 in VASP 6.6.1 (our patched build), on a k-mesh of 3×3×3, through Γ, with our own optimiser. PBEsol first relaxed 6 starts with no symmetry in a cell of 72 atoms: the dopant on its site, with its neighbours moved out or in, with a bond broken in either of two ways, and shaken. r²SCAN+rVV10 then relaxed the lowest few there, each with the symmetry that it nearly had, and the best once more with no symmetry and a bond stretched. The lowest, and up to three others that might be lower at this concentration, were then relaxed in this cell. A form with less symmetry is taken only if it's lower by about 0.03 eV. In r²SCAN+rVV10, a dopant whose valence differs from the replaced atom's began with a moment, and unless one is given lost it, or was lower without it. A hybrid's own relaxation, which wasn't run, might trap a carrier that this leaves free.", "site": "Mo site, beside 6 Se", "point_group": "-6m2", "keeps_the_site's_symmetry": true, "dopant's_move_ang": 0.0, "bonds_ang": ["Se 2.568", "Se 2.568", "Se 2.568", "Se 2.568", "Se 2.568", "Se 2.568"], "the_replaced_atom's_bonds_ang": ["Se 2.530", "Se 2.530", "Se 2.530", "Se 2.530", "Se 2.530", "Se 2.530"], "atoms_near_the_dopant_ang": ["Nb 0.000 0.000 0.000", "Se 1.685 -0.973 1.675", "Se 1.685 -0.973 -1.675", "Se -1.685 -0.973 1.675", "Se -1.685 -0.973 -1.675", "Se 0.000 1.946 1.675", "Se 0.000 1.946 -1.675", "Mo -3.324 -0.006 0.000", "Mo 3.324 -0.006 0.000", "Mo 1.667 -2.876 0.000", "Mo -1.667 -2.876 0.000", "Mo -1.657 2.882 0.000", "Mo 1.657 2.882 0.000", "Se 0.000 -3.814 1.653", "Se 0.000 -3.814 -1.654", "Se -3.303 1.907 1.653", "Se -3.303 1.907 -1.654", "Se 3.303 1.907 1.653", "Se 3.303 1.907 -1.654"]}, "lattice_strain": {"method": "r²SCAN+rVV10 in VASP 6.6.1 (our patched build): the doped cell's stress, less the undoped cell's and corrected for the plane waves' cutoff and the forces left on its atoms, over the host's stiffness. This is the strain that would free the cell, to first order, averaged over the dopant's orientations. It includes the free carriers' own effect. The bands below are at the undoped lattice, and the gap's further change is the undoped host's under this strain, in r²SCAN+rVV10.", "known_error": "Against measured lattices, for 17 dopants in Si, Ge, diamond, GaAs, GaSb and two oxides, the median error in the strain over the dopants' density was 0.25 Å³, or 9%, with every sign right, which passed our check. In those oxides, Nb's in SrTiO₃ was 1% too large, and Sn's in In₂O₃ 37% too small. It has no layered host. ", "mean_linear_strain_percent": -0.031, "by_axis_percent": {"across c": 0.257, "along c": -0.606}, "linear_strain_over_the_dopants'_density_ang3": -0.61, "gap's_further_change_eV": -0.035}, "bands": {"method": "Each method is a self-consistent run in VASP 6.6.1 (our patched build) on the structure above, with a Gaussian smearing of 0.08 eV and no spin–orbit coupling. Our own script unfolds its orbitals by projecting them on the host's Bloch states. A doped cell's band edge is where most of the weight of the host's edge state has gone, so the dopant's own states may lie in the gap beyond it. Where the dopant splits degenerate states, an edge or valley is the mean of those that fold onto one k-point of the cell. Changes are from the same cell with no dopant, and an edge's own shift is against the mean potential at the cores of the host's atoms beyond the dopant's neighbours. A share on an atom is that of the weight within all the atoms' spheres. Carriers count as free where over half of their orbital (or 35%, if that gives a whole number of them) lies on the host's few states nearest the edge, or nearly all on its nearest dozen, and the edge itself holds some. Two filled orbitals that share one such state evenly count as one. The plane waves reach 330 eV, with the PAW files Mo_sv, Nb_sv and Se_GW. The undoped host's Fermi surface for that many carriers comes from fine k-meshes of its primitive cell, in the same method, at 0 K, and gives the rigid bands' values. The unfolded band's shift and slope at 2 pairs of k-points then give the values with the dopant, and those with the same carriers in a uniform background in its place. Those points lie away from the array's Bragg planes, on HSE06's surface for the nearest of 0.5, 1, 2 or 3 carriers in the cell. An ordered array also slows an orbital just by mixing in the host's states that it folds nearby, as a random alloy wouldn't. So the slope is divided by that which the same mixture of up to 14 of the nearest would have in the rigid bands. The Fermi level and the edges keep the array's repulsion between those states, except among nearly level ones, whose mean is taken. The optical mass is ne²/ε₀ωp², with ωp unscreened, so a measured plasma edge lies lower by about √ε∞. It has no enhancement by phonons. None of these functionals has the carriers' dynamical screening, which narrows a real doped crystal's gap, and only the hybrid has part of their exchange. The array folds host states near the valence edge onto each other, and the dopant's self-consistent potential mixes them. The scattering potential is the root-mean-square matrix element between those that first become nearly level, about 0.30 eV from the edge and 0.95 Å⁻¹ apart, times the cell's volume. Where a second band is nearly level at the same wavevector, the mean includes the element with it too, which may be zero by symmetry. In the Born approximation the rate of scattering between them goes as its square. It isn't a mobility, and says nothing of scattering between other states. It's left out where the dopant mixes them strongly with further levels.", "known_error": "The masses missed our check against measured plasma energies: for 10 pairs of host and dopant, HSE06's median error was 32%, and the meta-GGAs' 19 to 34%. In HSE06, Mo in In₂O₃ got no mass, and counts as a miss. P in Ge was within 1%, Sn in In₂O₃ about 10% too light, C in GaAs 45% too heavy, and Nb in SrTiO₃ 65% too light. Two labs' masses for Al in ZnO themselves differ by a factor of 1.8. The rise of the absorption edge, or of the Fermi level over the valence edge, missed our check: for 10 donors in oxides and GaN, HSE06's was always above the measured one, by a median of 0.24 eV, or 82%, and the meta-GGAs' by 0.23 to 0.29 eV. It had the right order in 39 of the 41 pairs of one lab's samples that differ by over 0.05 eV. The gap's narrowing by carriers missed our check: for Si in β-Ga₂O₃ and Zn in GaAs, HSE06 gave only about 12% of that inferred from measurements, and the meta-GGAs about 5%. In our tests on F in ZnO and Al in Si, a cutoff of 620 eV with finer grids moved the meta-GGAs' change of gap, Fermi level and mass by at most 1%. For Al in 54 atoms of Si, a finer k-mesh moved HSE06's by 3%, 1% and under 1%. The array's shape matters. For 147 dopants in two shapes of cell, scaled to one concentration, r²SCAN's change of gap differed by a median of 0.012 eV (28% of it), and for one in ten by over 0.04 eV, or more than its own size. Between two shapes of cell, for 120 donors and acceptors in r²SCAN, the dopant's effect on the Fermi level differed by a median of 0.006 eV (2% of its depth), and for one in ten by over 0.04 eV (9%). Its effect on the mass differed by under 4% of the mass for nine in ten. ", "r²SCAN, a meta-GGA": {"k_mesh": "4×4×4, shifted off Γ", "spin": "It was run without spin.", "outcome": "Each dopant gives 1 free hole to the host's valence band, or 5.0×10²⁰ cm⁻³.", "undoped_gap_eV": 0.998, "gap_change_eV": -0.026, "conduction_edge": {"shift_eV": 0.025, "weight_kept_percent": 98, "on_the_dopant_percent": 0.6}, "valence_edge": {"shift_eV": 0.051, "weight_kept_percent": 97, "on_the_dopant_percent": 2.8}, "next_valleys": [{"band": "conduction", "at": "0.25 of the way from K to H", "from_the_edge_when_undoped_eV": 0.179, "change_eV": 0.004}, {"band": "valence", "at": "K", "from_the_edge_when_undoped_eV": 0.323, "change_eV": -0.054}], "free_holes": {"with_the_dopant": {"fermi_level_below_the_valence_edge_eV": 0.213, "fermi_level_below_the_conduction_edge_eV": 1.184, "optical_mass_in_electron_masses": 0.994, "unscreened_plasma_energy_eV": 0.837}, "undoped_in_a_uniform_background": {"gap_change_eV": 0.007, "fermi_level_below_the_valence_edge_eV": 0.239, "optical_mass_in_electron_masses": 0.961, "unscreened_plasma_energy_eV": 0.851}, "undoped_with_rigid_bands": {"fermi_level_below_the_valence_edge_eV": 0.24, "optical_mass_in_electron_masses": 0.957, "optical_mass_by_axis": {"across c": 0.868}, "unscreened_plasma_energy_eV": 0.853, "states_at_the_fermi_level_per_eV_cm3": 3.3e+21}, "rigid_bands'_change_with_spin_orbit_coupling": {"fermi_level's_depth_eV": 0.002, "optical_mass_percent": 0}}, "band_at_the_fermi_surface": {"slope_over_the_undoped_band's": 0.96, "at_each_pair_of_k_points": [0.96, 0.96], "with_only_the_seven_nearest_put_down_to_the_array": 0.94, "with_the_array's_own_slowing": 0.8, "weight_kept_percent": 81, "on_the_dopant_percent": 5.5, "mostly_in_its_shell": "d", "on_the_replaced_atom_when_undoped_percent": 2.2}, "scattering_potential_for_holes_eV_ang3": 34.0}, "TASK, a meta-GGA made for band gaps": {"k_mesh": "4×4×4, shifted off Γ", "spin": "It was run without spin.", "outcome": "Each dopant gives 1 free hole to the host's valence band, or 5.0×10²⁰ cm⁻³.", "undoped_gap_eV": 1.223, "gap_change_eV": -0.036, "conduction_edge": {"shift_eV": 0.023, "weight_kept_percent": 98, "on_the_dopant_percent": 0.5}, "valence_edge": {"shift_eV": 0.059, "weight_kept_percent": 96, "on_the_dopant_percent": 3.0}, "next_valleys": [{"band": "conduction", "at": "0.25 of the way from K to H", "from_the_edge_when_undoped_eV": 0.033, "change_eV": 0.006}, {"band": "valence", "at": "K", "from_the_edge_when_undoped_eV": 0.33, "change_eV": -0.058}], "free_holes": {"with_the_dopant": {"fermi_level_below_the_valence_edge_eV": 0.222, "fermi_level_below_the_conduction_edge_eV": 1.408, "optical_mass_in_electron_masses": 0.945, "unscreened_plasma_energy_eV": 0.858}, "undoped_in_a_uniform_background": {"gap_change_eV": 0.005, "fermi_level_below_the_valence_edge_eV": 0.253, "optical_mass_in_electron_masses": 0.913, "unscreened_plasma_energy_eV": 0.873}, "undoped_with_rigid_bands": {"fermi_level_below_the_valence_edge_eV": 0.254, "optical_mass_in_electron_masses": 0.91, "optical_mass_by_axis": {"across c": 0.832, "along c": 1.12}, "unscreened_plasma_energy_eV": 0.874, "states_at_the_fermi_level_per_eV_cm3": 3.1e+21}}, "band_at_the_fermi_surface": {"slope_over_the_undoped_band's": 0.96, "at_each_pair_of_k_points": [0.96, 0.96], "with_only_the_seven_nearest_put_down_to_the_array": 0.93, "with_the_array's_own_slowing": 0.78, "weight_kept_percent": 78, "on_the_dopant_percent": 6.0, "mostly_in_its_shell": "d", "on_the_replaced_atom_when_undoped_percent": 2.2}}, "LAK, a meta-GGA made for gaps and bonding": {"k_mesh": "4×4×4, shifted off Γ", "spin": "It was run without spin.", "outcome": "Each dopant gives 1 free hole to the host's valence band, or 5.0×10²⁰ cm⁻³.", "undoped_gap_eV": 1.063, "gap_change_eV": -0.031, "conduction_edge": {"shift_eV": 0.026, "weight_kept_percent": 98, "on_the_dopant_percent": 0.6}, "valence_edge": {"shift_eV": 0.057, "weight_kept_percent": 97, "on_the_dopant_percent": 2.8}, "next_valleys": [{"band": "conduction", "at": "0.25 of the way from K to H", "from_the_edge_when_undoped_eV": 0.172, "change_eV": 0.006}, {"band": "valence", "at": "K", "from_the_edge_when_undoped_eV": 0.315, "change_eV": -0.048}], "free_holes": {"with_the_dopant": {"fermi_level_below_the_valence_edge_eV": 0.216, "fermi_level_below_the_conduction_edge_eV": 1.248, "optical_mass_in_electron_masses": 0.986, "unscreened_plasma_energy_eV": 0.84}, "undoped_in_a_uniform_background": {"gap_change_eV": 0.002, "fermi_level_below_the_valence_edge_eV": 0.243, "optical_mass_in_electron_masses": 0.949, "unscreened_plasma_energy_eV": 0.856}, "undoped_with_rigid_bands": {"fermi_level_below_the_valence_edge_eV": 0.244, "optical_mass_in_electron_masses": 0.948, "optical_mass_by_axis": {"across c": 0.871, "along c": 1.15}, "unscreened_plasma_energy_eV": 0.857, "states_at_the_fermi_level_per_eV_cm3": 3.2e+21}}, "band_at_the_fermi_surface": {"slope_over_the_undoped_band's": 0.96, "at_each_pair_of_k_points": [0.96, 0.96], "with_only_the_seven_nearest_put_down_to_the_array": 0.93, "with_the_array's_own_slowing": 0.79, "weight_kept_percent": 80, "on_the_dopant_percent": 5.6, "mostly_in_its_shell": "d", "on_the_replaced_atom_when_undoped_percent": 2.2}, "scattering_potential_for_holes_eV_ang3": 35.0}, "no_result": {"HSE06": "It wasn't run in this cell."}}, "run_times": ["PBEsol relaxation of a doped cell in VASP, 6 runs (72 atoms): 568 to 1,258 s each on 16 vCPUs (AMD EPYC, Intel Xeon).", "r²SCAN+rVV10 relaxation of a doped cell in VASP, 3 runs (72 to 96 atoms): 764 to 3,887 s each on 32 vCPUs (AMD EPYC).", "r²SCAN bands of the doped cell in VASP (96 atoms): 1,844 s on 32 vCPUs (Intel Xeon).", "r²SCAN+rVV10 stress of the doped cell in VASP (96 atoms): 1,633 s on 32 vCPUs (AMD EPYC).", "r²SCAN+rVV10 stress of the undoped cell in VASP (96 atoms): 1,075 s on 32 vCPUs (Intel Xeon).", "r²SCAN bands of the undoped cell in VASP (96 atoms): 1,536 s on 32 vCPUs (Intel Xeon).", "r²SCAN bands of the undoped cell with carriers in a uniform background in VASP (96 atoms): 1,561 s on 32 vCPUs (AMD EPYC).", "TASK bands of the doped cell in VASP (96 atoms): 1,618 s on 32 vCPUs (AMD EPYC).", "TASK bands of the undoped cell in VASP (96 atoms): 1,560 s on 32 vCPUs (AMD EPYC).", "TASK bands of the undoped cell with carriers in a uniform background in VASP (96 atoms): 1,196 s on 32 vCPUs (AMD EPYC).", "LAK bands of the doped cell in VASP (96 atoms): 1,274 s on 32 vCPUs (AMD EPYC).", "LAK bands of the undoped cell in VASP (96 atoms): 1,553 s on 32 vCPUs (AMD EPYC).", "LAK bands of the undoped cell with carriers in a uniform background in VASP (96 atoms): 1,400 s on 32 vCPUs (Intel Xeon)."]}